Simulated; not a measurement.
{"series": "addition to dangling bonds, as the site changes (reaction: SiHCl(g) → SiHCl*; crystal: 4H-SiC; face: (000-1) with bilayer steps; cover of the other sites: H)", "what_changes": "the site", "about": "These values are gathered from the members' own records, and the series may have further members that aren't given here. A pair of members is compared in the methods that have both. The methods disagree on it if two put it in opposite orders, each by more than any stated margin, and it's otherwise too close to tell if one is within that margin. Signs are counted likewise. A percentage is null where the mean size is within the margin. Agreement between methods doesn't show that they're right.", "quantities": [{"quantity": "the largest rise on the whole way from the reactants to the products, any desorption included, in eV", "methods_and_checks": ["Plane-wave PAW DFT on slabs in the DFT code, with no zero-point terms. A learned potential proposed the structures, r²SCAN+rVV10 converged them, and any other method is a single point on those. This sort of step missed our check against measurements. Against the measured activation energy of acetylene's sticking on Si(001), with zero-point terms added and the lowest of our mechanisms, r²SCAN+rVV10 was 0.50 eV too low (311% of its size). On the same structures the error was 0.48 eV (302%) in HSE06-D3(BJ), 0.41 eV (255%) in rev-vdW-DF2, 0.01 eV (6%) in RPBE. An apparent activation energy of sticking is only a rough measure of the saddle's energy from the gas. RPBE has no dispersion term, so can put a state that dispersion binds, as it does a large adsorbed molecule, far too high. The methods' agreement is therefore also counted without it."], "members": [{"member": "at an atom of a step's edge and a top atom bonded to it (bare Si and bare C)", "note": "No saddle was found. Its own record lists a doubt. ", "r²SCAN+rVV10": 0.0}, {"member": "at an atom of a step's edge and the lower terrace's nearest (bare Si and bare C)", "note": "No saddle was found.", "r²SCAN+rVV10": 0.0}, {"member": "at two neighbouring atoms of a step's edge (bare Si and bare Si)", "note": "No saddle was found, and the barrier is unknown."}]}]}